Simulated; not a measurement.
{"formula": "Y7IrSe5", "space_group": "Cmc2_1", "property": "Mössbauer parameters", "of": {"nucleus": "193Ir"}, "method": {"name": "r²SCAN+rVV10", "program": "dft", "known_error": "These runs use the DFT code's usual PAW data, as the ground state did."}, "notes": ["The hyperfine field rests on the calculated magnetic order, leaves out its orbital and dipolar parts, which can be as large, and isn't given as a value. It has hardly been tested at this nucleus, and may be several times off.", "Spin–orbit coupling is left out, which can move the gradients at and beside Ir. In our tests it moved some heavy elements' by next to nothing, and Bi's in Bi₂Se₃ by over half.", "The gradients are those of the magnetic state, whose order, uneven filling of the orbitals or slight distortion can give a site a gradient or an asymmetry that the structure's symmetry forbids."], "caution": "The crystal's structure or ground state is in some doubt; see the notes after the results.", "structure": {"cell": {"a": 3.947, "b": 13.377, "c": 24.246}, "sites": [["Y", "4a", 0, 0.0464, 0], ["Y", "4a", 0, 0.1294, 0.2821], ["Y", "4a", 0, 0.1479, 0.7096], ["Y", "4a", 0, 0.29, 0.0662], ["Y", "4a", 0, 0.3079, 0.9312], ["Y", "4a", 0, 0.3939, 0.374], ["Y", "4a", 0, 0.4226, 0.6377], ["Ir", "4a", 0, 0.3072, 0.4861], ["Se", "4a", 0, 0.0462, 0.3895], ["Se", "4a", 0, 0.0631, 0.6038], ["Se", "4a", 0, 0.2135, 0.1755], ["Se", "4a", 0, 0.2313, 0.8197], ["Se", "4a", 0, 0.4874, 0.2506]], "relaxed_in": "r²SCAN+rVV10", "starting_structure": "a calculated one from the Alexandria database"}, "values": {"sites": {"Ir": {"isomer_shift_mm_per_s": 2.26, "quadrupole_splitting_mm_per_s": -4.3, "Vzz_1e21_V_per_m2": -27.2, "asymmetry": 0.39, "Vzz_axis": "towards a neighbouring Y", "contact_hyperfine_field_T": null}}}, "ground_state": {"method": "r²SCAN+rVV10", "program": "dft", "energy_above_hull_meV_per_atom": 17, "magnetic_order": "ferromagnetic", "kind_of_order_is_decided_in_this_method": false}, "notes_on_the_results": {"notes": ["The parameters are for atoms at rest. Velocities are for the γ ray of 73 keV. The splitting has the sign of eQVzz, for the ground level's tabulated quadrupole moment Q of +751 mb (Stone, IAEA, INDC(NDS)-0833, 2021).", "At Ir the calculation gives a contact hyperfine field of +15.4 T, counted as positive along the crystal's net spin moment.", "By Löwdin's projections in the DFT code, Ir's d orbitals hold 8.07 electrons, and dxy + dx²−y² − (dxz + dyz)/2 − dz² is +0.07, with z along the axis of Vzz. These counts move charge from anions to cations, so they compare only between sites with like neighbours, and to about 0.03 electron. A positive imbalance makes Vzz more positive, but uneven p orbitals, which aren't counted, often outweigh it.", "The isomer shift is against Ir metal, from the density at the nucleus by a straight line that is fitted to the measured shifts of 7 sites. So few sites make the known error itself unsure, and five of them are complex ions, which we calculated in salts of our own choice.", "The remaining notes are on the crystal's structure and ground state.", "The magnetic order is undecided, since a rougher run with opposed spins, which are slight within the atomic spheres, ended near or below parallel spins and wasn't followed up. DFT often gives a metal weak moments that the real one lacks, so this one's may not be real."]}, "run_times": {"this_property": ["r²SCAN+rVV10 single point with electric field gradients (26 atoms, 216 k-points, spin-polarised): 9.8 min on 16 vCPUs (Intel Xeon).", "r²SCAN+rVV10 single point with electric field gradients on a coarser k-mesh as a check (26 atoms, 90 k-points, spin-polarised): 3.9 min on 16 vCPUs (Intel Xeon).", "r²SCAN+rVV10 single point, 2 runs (26 atoms, 150 k-points, spin-polarised): 7.0 to 13 min each on 16 vCPUs.", "Together these used 8.9 vCPU-hours."]}}